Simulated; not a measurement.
{"formula": "CoTcO5", "space_group": "C2/c", "property": "band gap", "method": {"name": "HSE06, without phonons or spin–orbit coupling", "program": "dft", "known_error": "In our tests on 44 magnetic insulators of 3d metals, HSE06 missed the measured gap, mostly an edge of absorption, by 0.7 eV on average, and was usually too wide."}, "notes": ["Excitations within a partly filled d shell can absorb light far below this gap.", "Coordinates of k are in the reciprocal axes of the conventional cell.", "The remaining notes are on the crystal's structure and ground state.", "r²SCAN+U can choose the wrong magnetic order, or give one to a crystal that really has none."], "values": {"band_gap_eV": 2.59, "gap_type": "direct", "valence_top_at": "zone-boundary point k = (0.5, 0.5, −0.5)", "conduction_bottom_at": "zone-boundary point k = (0.5, 0.5, −0.5)", "least_direct_gap_eV": 2.59, "sizes_of_the_largest_moments_within_atomic_spheres_μB": {"Co": 2.79}}, "structure": {"cell": {"a": 7.128, "b": 9.122, "c": 6.854, "beta": 110.23}, "sites": [["Co", "4a", 0, 0, 0], ["Tc", "4e", 0, 0.3337, 0.25], ["O", "4e", 0, 0.9576, 0.25], ["O", "8f", 0.0871, 0.2213, 0.1003], ["O", "8f", 0.1904, 0.4406, 0.4088]], "relaxed_in": "r²SCAN+U (U = 2.3 eV on Co)", "starting_structure": "a calculated one from the Alexandria database"}, "ground_state": {"method": "r²SCAN+U", "program": "dft", "energy_above_hull_meV_per_atom": 92, "band_gap_eV": 1.6, "magnetic_order": "antiferromagnetic"}, "run_times": {"this_property": ["HSE06 single point with band energies (14 atoms, 45 k-points, bands at 6 k-points, spin-polarised): 25 s on 16 vCPUs (AMD EPYC)."]}}